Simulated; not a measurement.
{"title": "On bare MgO(100), one Mg atom takes 2 Cl and then 1 NMe₃", "sort": "ligand addition", "process": "A model of a step in thermal atomic layer etching. Materials and reagents are varied systematically, so this pair needn't be a known or workable etch.", "surface": "bare MgO(100). The reacting atom is one of the top Mg atoms, chosen for its low coordination. It starts with 5 O as neighbours.", "notation": "Each energy is that of its equation's right side less the left, so it's negative where energy is released. What isn't in square brackets is a gas. NMe₃ is trimethylamine.", "series": [{"series": "On oxides, a metal atom takes 2 Cl and then 1 NMe₃", "what_changes": "the surface", "here": "bare MgO(100)"}, {"series": "On the (100) face of a rock-salt oxide, a metal atom takes 2 Cl and then 1 NMe₃", "what_changes": "the compound", "here": "MgO"}, {"series": "On bare MgO(100), one Mg atom takes 2 Cl and then 1 of a neutral base", "what_changes": "the ligand", "here": "NMe₃"}, {"series": "On bare MgO(100), one Mg atom takes 2 Cl and then one NMe₃ after another", "what_changes": "their number", "here": 1}], "method": {"slab": "The slab was cut from the bulk crystal, with 3 planes, of which the lowest is held. Its back is bare and relaxed. For this record DFT relaxed all but the 32 held atoms of the slab's 96 (Mg₄₈O₄₈), in a periodic cell of 11.87 by 11.87 Å at 90° (1.41 nm²) that is 25 Å high.", "dft": "Plane-wave PAW DFT in our DFT code, with a cutoff of 570 eV (around which the plane waves fade out), the Γ point alone, Gaussian smearing of 0.02 eV and a dipole correction. Each gas is one molecule in a box, at the same cutoff. Structures were converged on r²SCAN+rVV10's own forces, to 0.03 eV/Å unless a doubt says otherwise, by our optimiser, in which a learned potential only chooses the next point. Each energy is then a single point with a search for lower electronic states, magnetic ones included. The values in HSE06-D3(BJ), rev-vdW-DF2, RPBE and ωB97M-V are such single points on r²SCAN+rVV10's structures, and not those methods' own minima or saddles. RPBE has no dispersion term, so can put a state that dispersion binds, as it does a large adsorbed molecule, far too high.", "search": "Each changed surface was searched with the potential PET-MAD-S 1.6, learned from r²SCAN without spin, with D3(BJ) added, in 528 to 768 relaxations from random starts, short hot dynamics, ligands placed anew, hops of anions and hops of protons. Only forms in which every ligand is whole and bonded to the reacting atom, and no other metal atom has moved by over 1.6 Å, were counted. Those counts include a deeper search, from new starts and with more moves of anions, for the surface with 2 Cl on its Mg atom and 2 H on its O atoms, the surface with 2 Cl and 1 NMe₃ on its Mg atom and 2 H on its O atoms and the surface without its Mg atom and with 2 H in its place. Some of its starts had the Cl and OH where other ligands' searches had put them. The vacancy was also searched without the limit on moves, which gained 0.1 eV at most. Molecules' shapes and spins were searched with the learned potential OrbMol-v2. DFT relaxed the lowest one or few of each, and its own lowest is given. A lower form may exist.", "crystal": "The bulk crystal is MgO in the space group Fm-3m, relaxed in r²SCAN+rVV10, with a 8×8×8 mesh of k-points."}, "known_errors": ["This sort of step hasn't been checked against measurements on surfaces.", "A search with twice the effort and another seed led DFT to a form of one of the changed surfaces over 0.1 eV lower in 11 of 46 repeated cases (by up to 1.33 eV). Those repeats were made without any deeper search. On halides, slabs with 1.5 to 2.1 times the atoms changed 12 cases' energies by 0.076 eV on average (2.1% of their mean size), and by at most 0.22. VASP, on the same structures and where it found the same total moments, changed 26 cases' energies by 0.035 eV on average (1.3% of their mean size), and by at most 0.18. A finer k-mesh changed 24 cases' energies by 0.007 eV on average (0.2% of their mean size), and by at most 0.08.", "With two or more ligands on the atom, one search alone can miss a far lower form. ", "Molecules and crystals passed our check of the changes between like cases, against measured or tabulated enthalpies, which include the vibrations that these energies lack. r²SCAN+rVV10's mean errors, with their shares of the enthalpies' mean size, were 0.17 eV (5%) for 19 sublimations of halides, 0.10 eV (9%) for 13 gaseous dimers and adducts, 0.31 eV (33%) for 9 gas reactions that each exchange two to four F for Cl (half of it from InF₃ alone) and 0.33 eV (35%) for 4 reactions that form gaseous acetylacetonates. In the first two groups its values mostly lie above the enthalpies. On r²SCAN+rVV10's structures the four shares were 4, 8, 50 and 52% in HSE06-D3(BJ); 11, 10, 39 and 46% in rev-vdW-DF2; 43, 42, 41 and 53% in RPBE; 4, 5, 35 and 24% in ωB97M-V.", "Energies are electronic ones, extrapolated to no smearing, with no zero-point, thermal or entropy terms and no spin–orbit coupling. They hold for this slab and coverage, and the slab's size wasn't varied for this case.", "These are differences between minima. No barrier was calculated, nor any decomposition of the ligands, and each gas is the one written molecule, though some would condense or form larger ones."], "values": [{"quantity": "energy to take up the last ligand", "definition": "[the surface with 2 Cl on its Mg atom and 2 H on its O atoms] + NMe₃ → [the surface with 2 Cl and 1 NMe₃ on its Mg atom and 2 H on its O atoms]", "eV": {"r²SCAN+rVV10": -0.8, "HSE06-D3(BJ)": -0.85, "rev-vdW-DF2": -0.68, "RPBE": 0.14, "ωB97M-V": -0.84}, "agreement": "The 4 methods with dispersion agree on the sign, and span 0.17 eV, or 21% of r²SCAN+rVV10's value. RPBE, without dispersion, has the opposite sign to r²SCAN+rVV10."}, {"quantity": "energy for the atom to leave with its ligands", "definition": "[the surface with 2 Cl and 1 NMe₃ on its Mg atom and 2 H on its O atoms] → [the surface without its Mg atom and with 2 H in its place] + MgCl₂(NMe₃)", "eV": {"r²SCAN+rVV10": 2.82, "HSE06-D3(BJ)": 3.31, "rev-vdW-DF2": 2.42, "RPBE": 1.03, "ωB97M-V": 2.78}, "agreement": "The 4 methods with dispersion agree on the sign, and span 0.89 eV, or 32% of r²SCAN+rVV10's value. RPBE, without dispersion, has the same sign as r²SCAN+rVV10."}, {"quantity": "energy of the whole removal from this site", "definition": "[the starting surface] + 2 HCl + NMe₃ → [the surface without its Mg atom and with 2 H in its place] + MgCl₂(NMe₃)", "eV": {"r²SCAN+rVV10": -0.35, "HSE06-D3(BJ)": -0.11, "rev-vdW-DF2": -0.24, "RPBE": -0.17, "ωB97M-V": -0.31}, "agreement": "The 4 methods with dispersion agree on the sign, and span 0.24 eV, or 69% of r²SCAN+rVV10's value. RPBE, without dispersion, has the same sign as r²SCAN+rVV10."}, {"quantity": "energy of the whole removal from the bulk crystal", "definition": "[one Mg atom's share of the bulk crystal] + 2 HCl + NMe₃ → MgCl₂(NMe₃) + H₂O", "eV": {"r²SCAN+rVV10": 0.1, "HSE06-D3(BJ)": 0.26, "rev-vdW-DF2": 0.02, "RPBE": -0.39, "ωB97M-V": 0.07}, "agreement": "The 4 methods with dispersion agree on the sign, and span 0.24 eV. RPBE, without dispersion, has the opposite sign to r²SCAN+rVV10."}], "notes": ["In the search for the surface with 2 Cl on its Mg atom and 2 H on its O atoms, the learned potential met a form 0.20 eV below its own lowest, in which a ligand was no longer bonded to the reacting atom, and which DFT didn't calculate. That form was passed over, so the state may be metastable.", "In the search for the surface with 2 Cl and 1 NMe₃ on its Mg atom and 2 H on its O atoms, the learned potential met a form 0.46 eV below its own lowest, in which a ligand was no longer bonded to the reacting atom, and which DFT didn't calculate. That form was passed over, so the state may be metastable."], "states": {"about": "All of these are r²SCAN+rVV10's, unless a key names another method. An atom's number is its place in the cell, and a bonded neighbour is any atom within about 1.3 times the sum of the covalent radii. A slab's gap and edges are those of the whole thin slab at its k-points, surface states and underside included, so they aren't the material's own. Where a molecule has no bound empty level, its LUMO is a state of its box. The dipole is the whole cell's, and is positive where its positive end is on top. Numbers differ from state to state. Positions are those of the reacting atom, its ligands and their bonded neighbours, or of the atoms around a vacancy, with the vacuum along +z.", "each": [{"state": "the starting surface", "formula": "Mg₄₈O₄₈", "bonded_neighbours_Å": {"Mg74": "O58 2.08, O90 2.10, O89 2.10, O85 2.10, O86 2.10"}, "bonds_that_tie_it_to_the_surface_Å": {"Mg74": [2.08, 2.1, 2.1, 2.1, 2.1]}, "bader_charges_e": {"Mg74": 1.74}, "gap_eV": {"r²SCAN+rVV10": 4.09, "HSE06-D3(BJ)": 4.89}, "band_edges_from_the_vacuum_eV": {"r²SCAN+rVV10": {"highest_filled": -5.45, "lowest_empty": -1.36}, "HSE06-D3(BJ)": {"highest_filled": -6.1, "lowest_empty": -1.22}}, "dipole_e_Å": 0.0, "positions_Å": "O58 5.91 2.96 8.12; Mg74 5.91 2.96 10.20; O85 4.43 1.48 10.24; O86 4.43 4.44 10.24; O89 7.40 1.48 10.24; O90 7.40 4.44 10.24"}, {"state": "the surface with 2 Cl on its Mg atom and 2 H on its O atoms", "formula": "Mg₄₈H₂O₄₈Cl₂", "bonded_neighbours_Å": {"Mg74": "O89 1.98, O85 1.99, Cl99 2.37, Cl100 2.37", "H97": "O90 0.98", "H98": "O86 0.98"}, "bonds_that_tie_it_to_the_surface_Å": {"Mg74": [1.98, 1.99]}, "ligands'_bonds_to_metal_atoms_Å": ["Cl: Cl99–Mg74 2.37", "Cl: Cl100–Mg73 2.51, Cl100–Mg74 2.37"], "rise_from_its_starting_place_Å": 1.2, "bader_charges_e": {"Mg74": 1.72, "Cl99": -0.81, "Cl100": -0.89, "sum over the ligands": -1.69}, "gap_eV": {"r²SCAN+rVV10": 4.16, "HSE06-D3(BJ)": 4.97}, "dipole_e_Å": -0.8}, {"state": "the surface with 2 Cl and 1 NMe₃ on its Mg atom and 2 H on its O atoms", "formula": "Mg₄₈C₃H₁₁NO₄₈Cl₂", "other_starts_relaxed_by_dft_lie_higher_by_eV": [0.27, 0.35], "bonded_neighbours_Å": {"Mg74": "O85 2.06, O86 2.06, N100 2.32, Cl99 2.54, Cl98 2.54", "H97": "O90 0.98", "H113": "O89 0.98"}, "bonds_that_tie_it_to_the_surface_Å": {"Mg74": [2.06, 2.06]}, "ligands'_bonds_to_metal_atoms_Å": ["Cl: Cl98–Mg74 2.54, Cl98–Mg75 2.67", "Cl: Cl99–Mg73 2.67, Cl99–Mg74 2.54", "NMe₃: N100–Mg74 2.32"], "rise_from_its_starting_place_Å": 1.41, "bader_charges_e": {"Mg74": 1.74, "Cl98": -0.84, "Cl99": -0.84, "N100": -1.12, "sum over the ligands": -1.72}, "gap_eV": {"r²SCAN+rVV10": 4.15, "HSE06-D3(BJ)": 4.97}, "band_edges_from_the_vacuum_eV": {"r²SCAN+rVV10": {"highest_filled": -5.79, "lowest_empty": -1.64}, "HSE06-D3(BJ)": {"highest_filled": -6.5, "lowest_empty": -1.53}}, "dipole_e_Å": -0.27, "positions_Å": "Mg73 5.83 -0.04 10.33; Mg74 5.01 2.96 11.61; Mg75 5.83 5.96 10.33; O85 4.31 1.50 10.34; O86 4.31 4.42 10.34; O89 7.62 1.45 10.26; O90 7.62 4.47 10.26; H97 7.26 4.38 11.16; Cl98 6.20 4.89 12.75; Cl99 6.20 1.02 12.75; N100 3.51 2.96 13.39; C101 2.66 1.76 13.35; C102 4.23 2.96 14.68; C103 2.67 4.17 13.35; H104 3.30 0.88 13.37; H105 2.06 1.74 12.44; H106 1.99 1.74 14.22; H107 4.85 2.07 14.75; H108 3.50 2.96 15.50; H109 4.86 3.84 14.75; H110 3.31 5.05 13.37; H111 1.99 4.19 14.22; H112 2.06 4.18 12.44; H113 7.26 1.54 11.16"}, {"state": "NMe₃", "formula": "C₃H₉N", "bader_charges_e": {"N1": -1.03}}, {"state": "the surface without its Mg atom and with 2 H in its place", "formula": "Mg₄₇H₂O₄₈", "other_starts_relaxed_by_dft_lie_higher_by_eV": [0.28], "bonded_neighbours_Å": {"H96": "O84 0.97", "H97": "O89 0.97", "O89": "H97 0.97, Mg78 2.12, Mg42 2.19, Mg74 2.20, Mg77 2.20", "O84": "H96 0.97, Mg69 2.12, Mg37 2.19, Mg70 2.20, Mg73 2.20", "O58": "Mg10 2.01, Mg42 2.04, Mg37 2.04, Mg38 2.06, Mg41 2.06", "O88": "Mg76 2.01, Mg73 2.05, Mg77 2.05, Mg41 2.10", "O85": "Mg71 2.01, Mg70 2.05, Mg74 2.05, Mg38 2.10"}, "gap_eV": {"r²SCAN+rVV10": 3.96, "HSE06-D3(BJ)": 4.78}, "dipole_e_Å": 0.04, "positions_Å": "O58 5.91 2.96 8.05; O84 4.41 1.46 10.28; O85 4.33 4.55 10.27; O88 7.50 1.37 10.27; O89 7.42 4.46 10.28; H96 5.07 2.12 10.54; H97 6.75 3.80 10.54"}, {"state": "MgCl₂(NMe₃)", "formula": "MgC₃H₉NCl₂", "bonded_neighbours_Å": {"Mg1": "N4 2.14, Cl3 2.21, Cl2 2.22"}, "bader_charges_e": {"Mg1": 1.71, "Cl2": -0.86, "Cl3": -0.86, "N4": -1.16}, "homo_lumo_gap_eV": {"r²SCAN+rVV10": 6.14, "HSE06-D3(BJ)": 6.62}, "positions_Å": "Mg1 7.95 8.24 7.10; Cl2 6.49 6.60 6.81; Cl3 9.30 9.65 6.08; N4 8.06 8.53 9.22; C5 6.70 8.85 9.71; C6 8.99 9.61 9.60; C7 8.50 7.26 9.82; H8 6.70 8.94 10.80; H9 6.37 9.79 9.27; H10 6.02 8.05 9.41; H11 9.02 9.72 10.69; H12 9.98 9.38 9.23; H13 8.66 10.55 9.14; H14 8.52 7.33 10.91; H15 9.51 7.02 9.47; H16 7.82 6.46 9.52"}, {"state": "HCl", "formula": "HCl", "bonded_neighbours_Å": {"H1": "Cl2 1.28"}, "bader_charges_e": {"H1": 0.29, "Cl2": -0.29}}, {"state": "H₂O", "formula": "H₂O", "bonded_neighbours_Å": {"H1": "O2 0.96"}, "bader_charges_e": {"H1": 0.57, "O2": -1.14}}]}, "run_times": ["r²SCAN+rVV10 relaxation in our DFT code, with the learned potential PET-MAD choosing the steps, 10 runs (96 to 113 atoms): 30 to 285 s each on 16 vCPUs (AMD EPYC, Intel Xeon).", "r²SCAN+rVV10 single point in our DFT code, with a search for lower electronic states, 10 runs (96 to 113 atoms): 42 to 224 s each on 16 vCPUs (AMD EPYC, AMD EPYC 9755, Intel Xeon).", "search for low forms with the learned potential PET-MAD and D3(BJ), 19 runs (97 to 124 atoms): 858 to 2,909 s each on 16 vCPUs (AMD EPYC, Intel Xeon).", "search for low forms with the learned potential PET-MAD and D3(BJ) (96 atoms): 1,757 s on 32 vCPUs (AMD EPYC).", "rev-vdW-DF2 single point in our DFT code, with a search for lower electronic states, 5 runs (96 to 113 atoms): 24 to 119 s each on 16 vCPUs (AMD EPYC, Intel Xeon, Intel Xeon 6975P-C).", "RPBE single point in our DFT code, with a search for lower electronic states, 5 runs (96 to 113 atoms): 19 to 72 s each on 16 vCPUs (AMD EPYC, AMD EPYC 9755, Intel Xeon).", "HSE06-D3(BJ) single point in our DFT code, with a search for lower electronic states, 2 runs (96 to 113 atoms): 13 to 22 s each on one H100.", "ωB97M-V single point in our DFT code, with a search for lower electronic states, 3 runs (96 to 97 atoms): 21 to 29 s each on one H200.", "HSE06-D3(BJ) single point in our DFT code, with a search for lower electronic states (100 atoms): 380 s on 16 vCPUs (Intel Xeon).", "ωB97M-V single point in our DFT code, with a search for lower electronic states (100 atoms): 949 s on 16 vCPUs (AMD EPYC).", "ωB97M-V single point in our DFT code, with a search for lower electronic states (113 atoms): 29 s on one H100.", "search for a molecule's low forms with the learned potential OrbMol-v2, 4 runs (2 to 16 atoms): 8 to 24 s each on 8 vCPUs (AMD EPYC, Intel Xeon).", "r²SCAN+rVV10 relaxation of a molecule in our DFT code, with the learned potential OrbMol-v2 choosing the steps, 4 runs (2 to 16 atoms): 13 to 27 s each on 16 vCPUs (AMD EPYC).", "r²SCAN+rVV10 single point of a molecule in our DFT code, with a search for lower electronic states, 4 runs (2 to 16 atoms): 32 to 114 s each on 8 vCPUs (AMD EPYC, Intel Xeon).", "rev-vdW-DF2 single point of a molecule in our DFT code, with a search for lower electronic states, 4 runs (2 to 16 atoms): 18 to 96 s each on 8 vCPUs (AMD EPYC, Intel Xeon).", "RPBE single point of a molecule in our DFT code, with a search for lower electronic states, 4 runs (2 to 16 atoms): 9 to 60 s each on 8 vCPUs (AMD EPYC, Intel Xeon).", "HSE06-D3(BJ) single point of a molecule in our DFT code, with a search for lower electronic states, 3 runs (2 to 13 atoms): 17 to 30 s each on 8 vCPUs (AMD EPYC).", "ωB97M-V single point of a molecule in our DFT code, with a search for lower electronic states, 3 runs (2 to 13 atoms): 60 to 89 s each on 8 vCPUs (AMD EPYC).", "HSE06-D3(BJ) single point in our DFT code, with a search for lower electronic states, 2 runs (97 atoms): 15 to 19 s each on one H200.", "HSE06-D3(BJ) single point of a molecule in our DFT code, with a search for lower electronic states (16 atoms): 154 s on 16 vCPUs (Intel Xeon).", "ωB97M-V single point of a molecule in our DFT code, with a search for lower electronic states (16 atoms): 611 s on 16 vCPUs (Intel Xeon).", "r²SCAN+rVV10 single point of the bulk crystal in our DFT code, with a search for lower electronic states (2 atoms): 5 s on 16 vCPUs (AMD EPYC).", "rev-vdW-DF2 single point of the bulk crystal in our DFT code, with a search for lower electronic states (2 atoms): 4 s on 16 vCPUs (AMD EPYC).", "RPBE single point of the bulk crystal in our DFT code, with a search for lower electronic states (2 atoms): 4 s on 16 vCPUs (AMD EPYC).", "HSE06-D3(BJ) single point of the bulk crystal in our DFT code, with a search for lower electronic states (2 atoms): 14 s on one H200.", "ωB97M-V single point of the bulk crystal in our DFT code, with a search for lower electronic states (2 atoms): 16 s on one H100."]}